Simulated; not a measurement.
{"formula": "Ca2FeIrO6", "space_group": "P2_1/c", "property": "magnetic ground state among collinear orders", "method": {"name": "r²SCAN+U (U = 2.5 eV on Fe)", "program": "The DFT code, and the DFT code for spin–orbit coupling, in r²SCAN's locally collinear form", "known_error": "On oxides and halides with a U in our tests, it told rightly whether a magnet has a net moment or is an antiferromagnet in 158 of 184, missed measured ordered moments by 0.3 μB on average, and gave an order to 10 of 11 that really have none. Its competing phases and elements may have used any of our builds. Put on one zero, their energies agreed within 0.13 meV per atom in nine of ten, but about one magnetic run in fifty ended in another state."}, "notes": ["The moments are spins alone, and a site's is that within a sphere whose radius is about 0.4 of its atom's shortest bond. That holds only a third to three quarters of a 4d or 5d ion's spin.", "A label such as O1 counts that element's sites, in the structure's order.", "The values with spin–orbit coupling rest on a further run, with no atom moved and the spins started along c. All the others leave it out.", "The magnetic orders were compared without spin–orbit coupling, which is strong on Ir, and can change which is lowest."], "caution": "Some of these results are doubtful; see the notes after them.", "structure": {"cell": {"a": 5.367, "b": 5.506, "c": 9.41, "beta": 125.14}, "sites": [["Ca", "4e", 0.2594, 0.0543, 0.7477], ["Fe", "2a", 0, 0, 0], ["Ir", "2d", 0.5, 0, 0.5], ["O", "4e", 0.1614, 0.0254, 0.2498], ["O", "4e", 0.2492, 0.7035, 0.0475], ["O", "4e", 0.3536, 0.2107, 0.045]], "relaxed_in": "r²SCAN+U (U = 2.5 eV on Fe)", "starting_structure": "a calculated one from the Materials Project"}, "values": {"magnetic_order": "antiferromagnetic", "kind_of_order_is_decided_in_this_method": true, "net_moment_μB_per_formula_unit": 0.0, "site_moments_μB": {"Fe": [3.91, -3.91], "Ir": [0.78, -0.78, 0.75, -0.75], "O1": [0.16, -0.16, 0.0], "O2": [0.16, -0.16, 0.03, -0.03], "O3": [0.23, -0.23, 0.11, -0.11]}, "with_spin_orbit": {"sizes_of_spin_moments_μB": {"Fe": 3.91, "Ir": 0.66, "O": {"from": 0.02, "to": 0.22}}}, "without_it_on_the_same_k_points": {"sizes_of_spin_moments_μB": {"Fe": 3.91, "Ir": 0.77, "O": {"from": 0.01, "to": 0.24}}}, "list_of_orders": [{"order": "parallel spins", "energy_meV_per_magnetic_atom": 0}, {"order": "spins opposed in half of the Fe–Ir pairs at 3.83 Å, none at 3.86 Å and none of the Fe–Fe pairs at 5.37 Å", "energy_meV_per_magnetic_atom": 7.2}, {"order": "spins opposed in none of the Fe–Ir pairs at 3.83 Å, half at 3.86 Å and none of the Fe–Fe pairs at 5.37 Å", "energy_meV_per_magnetic_atom": 10.0}, {"order": "the ground state's order (spins opposed in half of the Fe–Ir pairs at 3.83 Å, half at 3.86 Å and none of the Fe–Fe pairs at 5.37 Å)", "energy_meV_per_magnetic_atom": 17.1}, {"order": "Fe opposed to Ir (spins opposed in all of the Fe–Ir pairs at 3.83 Å, all at 3.86 Å and none of the Fe–Fe pairs at 5.37 Å)", "energy_meV_per_magnetic_atom": 25}]}, "ground_state": {"method": "r²SCAN+U", "program": "The DFT code, and the DFT code for spin–orbit coupling, in r²SCAN's locally collinear form", "energy_above_hull_meV_per_atom": 3}, "notes_on_the_results": {"notes": ["By their coarse meshes of k-points, the list's energies can be several meV off.", "Spins are opposed in half of the Fe–Ir pairs at 3.85 Å and in none of the Fe–Fe pairs at 5.37 Å. The pairs that O bridges at over 140° are Fe–O–Ir at 3.85 Å (150 to 151°), half opposed.", "This is the lowest state found from 19 collinear starts. The list's distances and energies, per Fe or Ir atom, are from rougher runs with fewer k-points, on the structure relaxed from parallel spins. With the two compared states relaxed and with the full k-points, this state lies 6.4 meV per Fe or Ir atom below parallel spins. The list leaves out further states, from +10.0 up.", "In its magnetic order, a distortion shifts atoms by up to 0.03 Å, which is averaged out in the structure that is given. Before that averaging, half of Fe has 6 O at 1.98 to 2.05 Å and half has 6 O at 1.98 to 2.07 Å.", "The electrons with a U may settle in several states, and this is the lowest that a search found in this cell.", "The crystal has moments on Ir, which has no U, and in our tests on such compounds so narrow a gap in r²SCAN+U was typically a seventh of HSE06's.", "That build's U acts on slightly different orbitals, and its runs started from the ground state's moments, but not from its filling of the orbitals. The two runs' gaps are 0.19 eV with the coupling and 0.20 eV without it. The gap with the coupling is given as it stands, so its difference from the ground state's own gap includes the change of PAW data. With the coupling, single spins ended up to 40° from their starting order and axis, so its changes include that.", "With spin–orbit coupling, Ir's spin density can point many ways within each atom, and r²SCAN has no unique form for that. The run with it takes the locally collinear form, which follows the spin's direction at each point. The gap and Ir's spin can depend strongly on that choice, and on the code. The projected form, which is the DFT code's default and takes only the spin along one axis, tends to give narrower gaps, and the multicollinear form wider ones. None is known to be the most accurate.", "The integral of the spin density's size, whatever its direction, is 6.06 μB per formula unit with the coupling and 6.28 without it."]}}